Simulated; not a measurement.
{"formula": "CeCrSbO6", "space_group": "P-31c", "property": "effective masses", "method": {"name": "r²SCAN+U without spin–orbit coupling or phonons, as the bare bands' conductivity masses, averaged over each edge's carriers at 300 K", "program": "The DFT code and BoltzTraP2 26.3.1"}, "notes": ["A carrier's mass is the harmonic mean over directions.", "The distance to the next band is the least at one k-point, among the states within 0.1 eV of the edge.", "The masses are averaged over magnetic domains.", "Spin–orbit coupling on its heavy atoms can change the masses markedly.", "The moments are held in their order, which a real crystal may have lost at 300 K. Another order, even of nearly the same energy, can halve or double a heavy mass.", "Values are capped at 50 mₑ. A heavier mass is only rough, and the interpolation's noise can make it far too light.", "These masses can depend strongly on the U, and with the same U two codes differed by a quarter in one of our tests. Real carriers in such a crystal may hop as small polarons, which are left out.", "The remaining notes are on the crystal's structure and ground state.", "In our tests on oxides, the gap in r²SCAN with a U missed measured ones by 0.5 eV on average, and was about as often too wide as too narrow.", "r²SCAN+U can choose the wrong magnetic order, or give one to a crystal that really has none."], "caution": "Some of these results are doubtful; see the notes after them.", "values": {"electron_mass_mₑ": "over 50", "electron_masses_by_direction_mₑ": {"in the ab plane": "over 50", "along c": "over 50"}, "electron_density_of_states_mass_mₑ": "over 50", "distance_to_the_next_conduction_band_of_its_spin_eV": 0.0, "hole_mass_mₑ": 6.0, "hole_masses_by_direction_mₑ": {"in the ab plane": 5.0, "along c": 9.3}, "hole_density_of_states_mass_mₑ": 5.9, "effective_density_of_valence_states_at_300_K_per_cm3": 3.6e+20, "distance_to_the_next_valence_band_of_its_spin_eV": 0.0}, "structure": {"cell": {"a": 5.162, "c": 9.775}, "sites": [["Ce", "2b", 0, 0, 0], ["Cr", "2c", "1/3", "2/3", 0.25], ["Sb", "2d", "2/3", "1/3", 0.25], ["O", "12i", 0, 0.3572, 0.639]], "relaxed_in": "r²SCAN+U (U = 1 eV on Ce and 1 eV on Cr)", "starting_structure": "a calculated one from the Alexandria database"}, "ground_state": {"method": "r²SCAN+U", "program": "dft", "energy_above_hull_meV_per_atom": 40, "magnetic_order": "antiferromagnetic"}, "notes_on_the_results": {"notes": ["Electrons: 860 mₑ in the ab plane and 490 along c, with a harmonic mean of 690. Their density-of-states mass, with all bands and valleys, is 51 mₑ. Two bands of one spin meet at the edge, to within 5 meV.", "HSE06 puts a band edge in another valley, so the masses may differ from these.", "The gap of these bands, 1.09 eV, is well under HSE06's, 2.52, but HSE06 can overstate the gaps of such compounds, so either may be the nearer.", "The conduction band may be cerium's 4f, which r²SCAN misplaces.", "The magnetic cell is twice as large as the crystal's primitive cell. That folds the bands, so the next band can be the same one, brought from another wavevector.", "The interpolation failed our checks on a uniform k-mesh of 128 points, so these masses are from one of 320, with any finer points near the band edges."], "on_the_method": {"known_error": "We have no test on magnets or on bands as narrow as its electrons' and holes', whose masses depend strongly on the functional and the U, and whose real carriers often hop as small polarons."}}, "run_times": {"this_property": ["r²SCAN+U single point with band energies, 18 runs (36 atoms, 128 k-points, spin-polarised): from 46 s (bands at 1 k-point) to 6.8 min (bands at 160 k-points) on 16 vCPUs, summing to 64 min.", "BoltzTraP2, band interpolation and Boltzmann transport, 2 runs (36 atoms, 68 bands): 18 s (194 irreducible k-points) and 29 s (744 irreducible k-points) on 4 vCPUs (AMD EPYC).", "Together these used 17 vCPU-hours."]}}